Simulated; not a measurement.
{"formula": "NiB", "space_group": "Cmcm", "property": "Seebeck coefficient against doping and temperature", "of": {"carriers": "electrons"}, "method": {"name": "Boltzmann equation at a constant relaxation time, on r²SCAN's bands with spin–orbit coupling", "program": "The DFT code and BoltzTraP2 26.3.1", "known_error": "In our tests on six undoped semimetals at 300 K, it had the wrong sign in four, and missed the measured coefficients by 9 to 177 μV/K. In later tests with the DFT code on ScAs and WSi₂, whose bands overlap by over 1 eV, it had the right signs, and missed their small coefficients by up to 7 μV/K. Our only test on a doped crystal whose bands overlap by over 0.1 eV in r²SCAN was Cu₃SbSe₄, which is really a semiconductor, and there it missed measured coefficients by up to 340 μV/K."}, "notes": ["Each mass is that of one parabolic band with as many electrons and the same conductivity or Seebeck coefficient. Those are of the electrons alone, and count the undoped crystal's own among them.", "The values without an axis are for grains of all orientations side by side.", "While one sign of carrier conducts, the coefficient depends on how the relaxation time changes with energy, and not on its length. The second set of values has scattering in proportion to the density of states, which in doped crystals missed measurements by more, nearly always falling short, and sometimes had the wrong sign. Among undoped semimetals it had the measured sign in CoSi, NbP, NbAs, TaAs and ScAs, but on r²SCAN's bands not in Fe₂VAl.", "Doping only moves the Fermi level in the static crystal's bands, which is crude at 10²¹ per cm³. Phonon drag and polarons are left out, and whether the crystal can be so doped or so heated isn't calculated."], "caution": "Some of these results are doubtful; see the notes after them.", "values": {"seebeck_coefficient_microvolt_per_K": null}, "structure": {"cell": {"a": 2.917, "b": 7.308, "c": 2.964}, "sites": [["Ni", "4c", 0, 0.1467, 0.25], ["B", "4c", 0, 0.432, 0.25]], "relaxed_in": "r²SCAN", "starting_structure": "a measured one from the Crystallography Open Database"}, "ground_state": {"method": "r²SCAN", "program": "dft", "energy_above_hull_meV_per_atom": 2, "magnetic_order": "none"}, "notes_on_the_results": {"notes": ["The interpolation misses further points by about 17 meV and puts a band edge 66 meV beyond every calculated level, which is more than our check allows. So the figures are only a guide, and aren't counted as this crystal's values.", "The undoped crystal's own electrons and holes change the coefficient by 10 μV/K or more up to 10²¹ per cm³ at 300 K, up to 10²¹ at 600 K and up to 10²¹ at 900 K, and the second set's often at heavier doping and lower temperature too. Those values, of which some even have their sign reversed, hang on the overlap, and on giving electrons and holes the same relaxation time. r²SCAN can close a real gap.", "The bands have an overlap of 2.12 eV, against an overlap of 2.13 eV without spin–orbit coupling. A narrow gap or an overlap can change much with the method, and these results with it.", "Within 0.3 eV of their bottom, the conduction bands have minima at the zone-boundary point k = (0, 1, 0.5) (one valley). Here k is in the reciprocal axes of the conventional cell. Valleys with a barrier of under 15 meV between them count as one.", "BoltzTraP2 interpolated the bands from 751 k-points that symmetry leaves distinct, and misses further points in and around the overlap by about 17 meV.", "If the real crystal has a gap, even HSE06 may leave it too narrow or closed, since the structure was relaxed without one, which can move the bonds that set it.", "The undoped values hang on the overlap, and the coefficient above all on the assumption that electrons and holes have the same relaxation time.", "No doping that was calculated gives the coefficient the carriers' own sign, so they have no power factor."]}, "run_times": {"this_property": ["r²SCAN+SOC single point with band energies, 3 runs (4 atoms, 1,512 k-points): from 9 s (bands at 216 k-points) to 11 s (bands at 269 k-points) on 16 vCPUs (AMD EPYC), summing to 30 s.", "BoltzTraP2, band interpolation and Boltzmann transport (4 atoms, 8 bands, 751 irreducible k-points): 30 s on 4 vCPUs (Intel Xeon).", "BoltzTraP2, band interpolation and search for valleys (4 atoms, 8 bands, 751 irreducible k-points): 16 s on 4 vCPUs (Intel Xeon).", "Together these used 11 vCPU-minutes."]}}